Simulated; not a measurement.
{"formula": "BaSc2F8", "space_group": "C2/m", "property": "Seebeck coefficient against doping and temperature", "of": {"carriers": "electrons"}, "method": {"name": "Boltzmann equation at a constant relaxation time, on HSE06's bands with spin–orbit coupling, as our own script fitted them to its levels and r²SCAN's", "program": "The DFT code and BoltzTraP2 26.3.1", "known_error": "In our only tests with gaps over 1 eV in r²SCAN, on three oxides and TiCoSb, whose gaps reach 2.2 eV, it fell short of all 14 measured coefficients, typically by a third."}, "notes": ["BoltzTraP2 interpolated the bands from 164 k-points that symmetry leaves distinct, and misses further points near the edges by about 1 meV.", "Each mass is that of one parabolic band with as many electrons and the same conductivity or Seebeck coefficient.", "While one sign of carrier conducts, the coefficient depends on how the relaxation time changes with energy, and not on its length. The second set of values has scattering in proportion to the density of states, which in doped crystals missed measurements by more, nearly always falling short, and sometimes had the wrong sign.", "Doping only moves the Fermi level in the static crystal's bands, which is crude at 10²¹ per cm³. Phonon drag and polarons are left out, and whether the crystal can be so doped or so heated isn't calculated.", "The remaining notes are on the crystal's structure and ground state.", "The gap of a halide in r²SCAN is typically 25 to 35% too narrow, by our tests."], "caution": "Some of these results are doubtful; see the notes after them.", "values": {"net_doping_per_cm3": [1e+18, 1e+19, 1e+20, 1e+21], "seebeck_coefficient_microvolt_per_K": {"300 K": [-762, -564, -365, -167], "600 K": [-820, -621, -423, -225], "900 K": [-850, -652, -453, -255]}, "seebeck_coefficient_with_scattering_by_density_of_states_microvolt_per_K": {"300 K": [-750, -552, -356, -166], "600 K": [-809, -611, -412, -214], "900 K": [-837, -639, -440, -241]}, "seebeck_coefficient_by_axis_microvolt_per_K": {"best conducting": {"300 K": [-766, -567, -369, -171], "600 K": [-823, -625, -426, -228], "900 K": [-852, -654, -456, -257]}, "second": {"300 K": [-745, -547, -348, -149], "600 K": [-802, -604, -405, -208], "900 K": [-839, -640, -442, -245]}, "third": {"300 K": [-767, -568, -370, -169], "600 K": [-811, -613, -414, -214], "900 K": [-841, -643, -445, -246]}}, "conductivity_over_relaxation_time_1e18_per_ohm_m_s": {"300 K": [0.0049, 0.049, 0.49, 4.7], "600 K": [0.0043, 0.043, 0.43, 4.2], "900 K": [0.0038, 0.038, 0.38, 3.7]}, "conductivity_over_relaxation_time_by_axis_1e18_per_ohm_m_s": {"best conducting": {"300 K": [0.012, 0.12, 1.2, 11], "600 K": [0.011, 0.11, 1.1, 10], "900 K": [0.0096, 0.096, 0.96, 9.4]}, "second": {"300 K": [0.0027, 0.026, 0.26, 2.4], "600 K": [0.002, 0.02, 0.2, 1.9], "900 K": [0.0017, 0.017, 0.17, 1.6]}, "third": {"300 K": [0.00032, 0.0032, 0.032, 0.32], "600 K": [0.00028, 0.0028, 0.028, 0.27], "900 K": [0.00024, 0.0024, 0.024, 0.23]}}, "fermi_level_above_the_conduction_band_bottom_eV": {"300 K": [-0.17, -0.11, -0.05, 0.02], "600 K": [-0.39, -0.27, -0.15, -0.02], "900 K": [-0.62, -0.44, -0.27, -0.08]}, "conductivity_mass_in_electron_masses": {"300 K": [5.7, 5.7, 5.8, 6.0], "600 K": [6.5, 6.5, 6.6, 6.7], "900 K": [7.3, 7.3, 7.4, 7.6]}, "seebeck_mass_in_electron_masses": {"300 K": [8.0, 8.0, 7.9, 7.2], "600 K": [6.2, 6.2, 6.2, 5.9], "900 K": [5.3, 5.3, 5.3, 5.1]}, "highest_power_factor_over_relaxation_time_1e10_W_per_m_K2_s": {"300 K": 13, "600 K": 21, "900 K": 24}, "doping_at_that_power_factor_per_cm3": {"300 K": 9e+20, "600 K": 1e+21, "900 K": 1e+21}, "seebeck_coefficient_at_that_power_factor_microvolt_per_K": {"300 K": -180, "600 K": -225, "900 K": -255}, "gap_of_these_bands_eV": 8.03}, "structure": {"cell": {"a": 6.61, "b": 10.093, "c": 4.097, "beta": 98.14}, "sites": [["Ba", "2a", 0, 0, 0], ["Sc", "4h", 0, 0.3265, 0.5], ["F", "4g", 0, 0.2697, 0], ["F", "4i", 0.4043, 0, 0.2348], ["F", "8j", 0.1893, 0.1429, 0.5566]], "relaxed_in": "r²SCAN", "starting_structure": "a calculated one from the Alexandria database"}, "ground_state": {"method": "r²SCAN", "program": "dft", "energy_above_hull_meV_per_atom": 16, "magnetic_order": "none"}, "notes_on_the_results": {"notes": ["The electrons are so heavy that they may hop rather than move in bands, which the calculation assumes.", "The bands are r²SCAN's, corrected by a fit to HSE06's own levels at 55 k-points. Near the edges the fit misses a point that is left out of it by about 3 meV, on average.", "The bands have a gap of 8.03 eV, against a gap of 6.20 eV in r²SCAN with spin–orbit coupling.", "Within 0.3 eV of their bottom, the conduction bands have minima at Γ (one valley) and at a point near k = (0.39, 0, −0.03) (2 valleys, 0.13 eV higher). Here k is in the reciprocal axes of the conventional cell. Valleys with a barrier of under 15 meV between them count as one.", "The values without an axis are for grains of all orientations side by side. In so low a symmetry the axes are the conductivity's principal ones, which are found anew at each doping and temperature. It can conduct under 5% as well along the third as it does at best, so the coefficient there is of little use.", "The highest power factor is sought among the dopings of 10¹⁷ to 10²¹ per cm³ that give the coefficient the carriers' own sign, and leave the Fermi level within 0.5 eV of the gap. At 600 and 900 K it is still rising at one of those limits."]}, "run_times": {"this_property": ["r²SCAN+SOC single point with band energies, 4 runs (11 atoms, 80 k-points): from 9 s (bands at 12 k-points) to 21 s (bands at 32 k-points) on 16 vCPUs (AMD EPYC), summing to 69 s.", "Gaussian-process model of a hybrid's correction to the bands, 3 runs: 1 to 2 s each on 4 vCPUs, summing to 4 s.", "HSE06+SOC single point with band energies, 2 runs (11 atoms, 30 k-points, light settings): 58 s (bands at 24 k-points) and 60 s (bands at 19 k-points) on 16 vCPUs (AMD EPYC).", "BoltzTraP2, band interpolation and Boltzmann transport (11 atoms, 16 bands, 164 irreducible k-points): 6 s on 4 vCPUs (AMD EPYC).", "BoltzTraP2, band interpolation and search for valleys (11 atoms, 16 bands, 164 irreducible k-points): 2 s on 4 vCPUs (AMD EPYC).", "Together these used 51 vCPU-minutes."]}}